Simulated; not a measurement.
{"formula": "NiAg2Au8", "space_group": "C2/m", "property": "orbital make-up of the electronic states", "method": {"name": "r²SCAN, with Löwdin's projections of the states", "program": "our DFT code", "known_error": "In our tests on 61 crystals, our DFT code and VASP agreed within 0.05 eV on a centre and 1 point on a share nine times in ten, but another choice of orbitals often changes a share by 10 to 60% of itself, and typically moves a centre by 0.1 eV, or by 0.3 for an early metal's d and 0.7 for a metal's p."}, "notes": ["Our DFT code projects the states on free atoms' orbitals, made orthogonal by Löwdin's method, and our own script averages over energy, so counts and shares are approximate.", "A shell's centre is the mean energy of the middle 80% of its filled states, over all its element's atoms, and its marks are the means around their 10% and 90% points. Its count includes its share of the bonds, so a formally empty shell has one too.", "Energies are from the Fermi level, and states are counted down to −12 eV. A shell may have gaps between its marks, so its centre is a mean and needn't be a level. Weight in a distant band can pull a mark far out, and the centre too.", "Densities of states are of both spins, and are converged to about 5%, except beside narrow peaks and in dips. Those at the Fermi level are averaged over about 0.1 eV, so beside a steep edge they take in its tail.", "These states are calculated without spin–orbit coupling, which would split Au 5d."], "caution": "Some of these results are doubtful; see the notes after them.", "structure": {"cell": {"a": 14.672, "b": 4.08, "c": 6.415, "beta": 104.98}, "sites": [["Ni", "2a", 0, 0, 0], ["Ag", "4i", 0.275, 0, 0.3648], ["Au", "4i", 0.0892, 0, 0.4404], ["Au", "4i", 0.1774, 0, 0.908], ["Au", "4i", 0.3653, 0, 0.8242], ["Au", "4i", 0.4567, 0, 0.2654]], "relaxed_in": "r²SCAN", "starting_structure": "a calculated one from the Alexandria database"}, "values": {"filled_shells": {"Ni 3d": {"electrons_per_atom": 9.0, "centre_eV": -0.96, "lower_mark_eV": -2.8, "upper_mark_eV": -0.4}, "Ag 4d": {"electrons_per_atom": 9.9, "centre_eV": -4.62, "lower_mark_eV": -6.3, "upper_mark_eV": -2.9}, "Au 5d": {"electrons_per_atom": 9.8, "centre_eV": -4.37, "lower_mark_eV": -6.4, "upper_mark_eV": -2.4}}, "states_at_the_fermi_level_per_eV_per_atom": 0.37, "mean_states_per_eV_per_atom_in_ranges_from_the_fermi_level": {"−1.5 to 0 eV": 0.75, "−0.3 to 0 eV": 0.43, "0 to 0.3 eV": 0.34, "0 to 1.5 eV": 0.29}, "shares_at_the_fermi_level_percent": {"Ni 3d": 35, "Au 5d": 17, "Ag 4d": 2, "the rest": 46}, "states_at_the_fermi_level_per_eV_per_atom_of_its_element": {"Ni 3d": 1.42, "Ag 4d": 0.045, "Au 5d": 0.087}}, "ground_state": {"method": "r²SCAN", "program": "our DFT code", "energy_above_hull_meV_per_atom": 47, "magnetic_order": "antiferromagnetic", "kind_of_order_is_decided_in_this_method": false}, "notes_on_the_results": {"notes": ["Within 1.5 eV of the Fermi level the density of states, per eV and atom and averaged over about 0.1 eV, is highest (1.16) at −0.75 eV. It stays above half of that from −1.38 to −0.43 eV. Within 1.5 eV of the Fermi level it is lowest (0.26) at the upper end of that range.", "The rest of the states lies in shells that aren't named, such as most elements' outer s, or in no orbital, as between the atoms. At the Fermi level it is so large that the named shells are a poor description. Most metals' empty p shells aren't projected on, so their neighbours' counts and shares take in part of that weight.", "The remaining notes are on the crystal's structure and ground state.", "The magnetic order is undecided, since the lowest states are too close to rank with confidence. Only some starts reach its moments, and DFT often gives such a metal moments that the real one lacks, so this one's may not be real."]}, "run_times": {"this_property": ["Our DFT code, r²SCAN single point with density of states (22 atoms, 150 k-points, 10×10×10 k-mesh for the density of states, spin-polarised): 5.3 min on 16 vCPUs (AMD EPYC)."]}}